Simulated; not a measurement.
{"property": "energy of a planar fault", "host": "Cu", "host_structure": "fcc", "fault": "intrinsic stacking fault on (1 1 1)", "condition": "+2% of biaxial strain", "series": ["The intrinsic stacking fault on (1 1 1) in fcc Cu, by biaxial strain"], "definition": "The energy is the excess over the perfect crystal, for each unit of the fault's area. The strain lies in the fault's plane, and the crystal is free along the normal.", "method": "r²SCAN, with plane waves and PAW, in a periodic cell of 11 atoms with no vacuum, and one fault in its 22 Å. The stacking defines the structure, so none was searched for. The atoms and the cell relaxed along the normal, keeping the threefold symmetry. The plane waves faded out smoothly about a cutoff of 450 eV, with Gaussian smearing of 0.2 eV, and energies are taken to zero width. It was relaxed on 24×24×3 k-points, and its energy is on 43×43×5. The DFT code's search for lower electronic states ran on each final structure, and included magnetic ones. PBEsol, RPBE and LDA repeated it as single points on r²SCAN's structures, at 360, 360 and 360 eV. The structures were scaled by 0.997 for PBEsol, 1.027 for RPBE and 0.984 for LDA, which brings the pure host to that functional's own volume. There is no spin–orbit coupling, and no vibration or temperature. Neighbours are listed out to 3.08 Å, or to 1.22 times the nearest one's distance if that is more.", "known_errors": "Against measured intrinsic faults in eight fcc metals, three of them from compilations, the median error was 7% (11 mJ/m²) in r²SCAN, 9% in PBEsol and 21% in RPBE. Other stackings weren't checked, nor any hcp metal but Co. Cells half as long again moved 14 faults' energies by 1.2 mJ/m² (0.5%) on average, and at most by 9 (2.5%). A metal's expansion is an estimate, corrected by the finer mesh's stress and a guessed stiffness, and can differ by 0.05 Å from its relaxed structure's. The effect of strain or of carriers hasn't been checked against measurements.", "fault_energy_mJ_per_m2": {"r2SCAN": 56.2, "PBEsol": 54.3, "RPBE": 44.1, "LDA": 59.1}, "agreement": "The methods agree on the sign. They span 15, or 28% of their mean size.", "at_the_fault_r2SCAN": {"energy_for_each_cell_of_the_plane_meV": 20.2, "area_of_that_cell_ang2": 5.76, "on_the_coarser_mesh_mJ_per_m2": 53.7, "expansion_along_the_normal_ang": 0.01, "layers_by_cubic_or_hexagonal_stacking": "ccccchhcccc", "nearest_inequivalent_atoms": [{"element": "Cu", "height_ang": -5.09, "stacking": "cubic", "neighbours_ang": "6 Cu at 2.521, 6 Cu at 2.579", "bader_charge_e": 0.0}, {"element": "Cu", "height_ang": -3.06, "stacking": "cubic", "neighbours_ang": "6 Cu at 2.523, 6 Cu at 2.579", "bader_charge_e": 0.0}, {"element": "Cu", "height_ang": -1.02, "stacking": "hexagonal", "neighbours_ang": "3 Cu at 2.524, 3 Cu at 2.529, 6 Cu at 2.579", "bader_charge_e": 0.0}]}, "perfect_crystal_r2SCAN": {"space_group": "Fm-3m (225)", "unstrained_cell_to_which_the_indices_refer": {"a_ang": 3.576, "b_ang": 3.576, "c_ang": 3.576, "alpha": 90.0, "beta": 90.0, "gamma": 90.0}, "bulk_modulus_at_fixed_shape_and_sites_GPa": 162, "stress_xx_yy_zz_GPa_tension_positive": [5.4, 5.4, 0.0], "atoms": [{"element": "Cu", "neighbours_ang": "6 Cu at 2.521, 6 Cu at 2.579", "bader_charge_e": 0.0}]}, "structure_r2SCAN": {"space_group": "P-3m1 (164)", "cell_ang": [[2.579, 0.0, 0.0], [1.289, 2.233, 0.0], [0.0, 0.0, 22.395]], "atoms_ang": ["Cu 0.000 0.000 -0.006", "Cu 2.579 1.489 2.029", "Cu 1.289 0.744 4.063", "Cu 0.000 0.000 6.098", "Cu 2.579 1.489 8.132", "Cu 1.289 0.744 10.170", "Cu 2.579 1.489 12.213", "Cu 1.289 0.744 14.251", "Cu 0.000 0.000 16.285", "Cu 2.579 1.489 18.320", "Cu 1.289 0.744 20.355"]}, "run_times": ["r²SCAN relaxation of the perfect crystal, in the DFT code (1 atoms): 12 s on 8 vCPUs (AMD EPYC).", "r²SCAN relaxation of a fault, with single points of it and of the perfect crystal, in the DFT code (11 atoms): 225 s on 16 vCPUs (AMD EPYC).", "PBEsol search for the perfect crystal's volume, in the DFT code (1 atoms): 4 s on 8 vCPUs (AMD EPYC).", "PBEsol single points on r²SCAN's structures, in the DFT code (11 atoms): 75 s on 16 vCPUs (AMD EPYC).", "RPBE search for the perfect crystal's volume, in the DFT code (1 atoms): 6 s on 8 vCPUs (AMD EPYC).", "RPBE single points on r²SCAN's structures, in the DFT code (11 atoms): 106 s on 16 vCPUs (AMD EPYC).", "LDA search for the perfect crystal's volume, in the DFT code (1 atoms): 4 s on 8 vCPUs (AMD EPYC).", "LDA single points on r²SCAN's structures, in the DFT code (11 atoms): 66 s on 16 vCPUs (AMD EPYC)."]}